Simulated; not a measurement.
{"formula": "TiNbSbO6", "space_group": "P-1", "property": "Bader charges", "method": {"name": "r²SCAN, with Bader's analysis of the density", "program": "our DFT code", "known_error": "In our tests on over 100 crystals, our DFT code's and VASP's mean charges of an element differed by 0.01 e in the median, and by about 0.3 e at most, in perchlorates, where our DFT code's match a calculation with all the electrons."}, "notes": ["Sites are numbered by element in the order of the structure's list, and are given only where an element's atoms differ by 0.05 e or more.", "A Bader charge is not an oxidation state: in a salt it's usually smaller, and in an alloy it also counts how the atoms share the space.", "Our own script averages the atoms' charges, and gives any maximum of the density on a bond between two like atoms of a non-metal or metalloid to those atoms.", "The values leave out spin–orbit coupling.", "The remaining notes are on the crystal's structure and ground state.", "The gap in r²SCAN is typically 20 to 30% too narrow, by our tests."], "values": {"mean_charges_e": {"Ti": 2.36, "Nb": 2.88, "Sb": 2.03, "O": -1.21}, "charges_of_unlike_sites_e": {"O1": -1.13, "O2": -1.13, "O3": -1.22, "O4": -1.23, "O5": -1.28, "O6": -1.28}, "mean_basin_volumes_Å3": {"Ti": 7.0, "Nb": 9.1, "Sb": 18.1, "O": 12.8}}, "structure": {"cell": {"a": 4.847, "b": 5.523, "c": 8.641, "alpha": 91.48, "beta": 106.28, "gamma": 90.81}, "sites": [["Ti", "2i", 0.0691, 0.3227, 0.152], ["Nb", "2i", 0.4107, 0.1816, 0.848], ["Sb", "2i", 0.3011, 0.7439, 0.5014], ["O", "2i", 0.0952, 0.9237, 0.7768], ["O", "2i", 0.1754, 0.4317, 0.7751], ["O", "2i", 0.2211, 0.6531, 0.0603], ["O", "2i", 0.3397, 0.1536, 0.0622], ["O", "2i", 0.3501, 0.4164, 0.3616], ["O", "2i", 0.4852, 0.0853, 0.6358]], "relaxed_in": "r²SCAN", "starting_structure": "a calculated one from the Materials Project"}, "ground_state": {"method": "r²SCAN", "program": "our DFT code", "energy_above_hull_meV_per_atom": 7, "magnetic_order": "none"}, "run_times": {"this_property": ["Our DFT code, r²SCAN single point with Bader charges (18 atoms, 192 k-points): 17 s on 16 vCPUs (AMD EPYC)."]}}